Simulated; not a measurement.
{"formula": "ScTi2In4", "space_group": "I4/mmm", "property": "altermagnetism and spin splitting", "method": {"name": "r²SCAN", "program": "dft", "known_error": "Its classing of a given order agreed with a second analysis for all 137 antiferromagnets in our tests, so it is as sure as the calculated order and structure."}, "notes": ["In the calculated order, spins are parallel out to 2.91 Å, and opposed in all of the Ti–Ti pairs at 5.05 Å and in 4/5 at 5.83 Å. The real crystal's pattern can be another.", "The remaining notes are on the crystal's structure and ground state.", "r²SCAN can give a metal moments that are too large, or that the real one lacks, and can choose the wrong order."], "values": {"is_altermagnet": false, "largest_spin_moment_within_a_sphere_μB": 0.9}, "structure": {"cell": {"a": 7.137, "c": 5.824}, "sites": [["Sc", "2a", 0, 0, 0], ["Ti", "4d", 0, 0.5, 0.25], ["In", "8h", 0.2951, 0.2951, 0]], "relaxed_in": "r²SCAN", "starting_structure": "a calculated one from the Alexandria database"}, "ground_state": {"method": "r²SCAN", "program": "dft", "energy_above_hull_meV_per_atom": 31, "magnetic_order": "antiferromagnetic"}, "notes_on_the_results": {"notes": ["It isn't an altermagnet, since a translation takes one spin's atoms to the other's, which makes the two spins' bands the same at every k-point. None of the orders that were searched is one."]}}